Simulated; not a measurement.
{"formula": "C3H4LiN7O", "space_group": "P-1", "property": "electric field gradients and quadrupole couplings", "method": {"name": "r²SCAN+rVV10", "program": "dft", "known_error": "In our tests on 74 crystals, 83 quadrupole couplings of various elements lay typically 10% from the measured ones, and within 25% four times in five, though small ones can be far off."}, "notes": ["The gradients are for atoms at rest. Vzz is the tensor's principal value of largest size. A coupling is the size of eQVzz/h, for the isotope's tabulated quadrupole moment Q (Stone, IAEA, INDC(NDS)-0833, 2021). A site's number counts its element's sites in the structure's order.", "Our tests had no ²H, and no ¹⁴N in a molecule. Where water or a CH₃, NH₃ or NH₄ group turns, a measured coupling is an average, and can be far smaller.", "The remaining notes are on the crystal's structure and ground state.", "The gap in r²SCAN+rVV10 is typically 20 to 30% too narrow, by our tests."], "caution": "Some of these results are doubtful; see the notes after them.", "values": {"sites": {"Li": {"Vzz_1e21_V_per_m2": 0.068, "asymmetry": 0.6, "isotope": "7Li", "quadrupole_coupling_size_MHz": 0.066, "highest_NQR_line_MHz": 0.035}, "C1": {"Vzz_1e21_V_per_m2": -2.96, "asymmetry": 0.04}, "C2": {"Vzz_1e21_V_per_m2": -2.93, "asymmetry": 0.04}, "C3": {"Vzz_1e21_V_per_m2": 1.36, "asymmetry": 0.73}, "O": {"Vzz_1e21_V_per_m2": -10.8, "asymmetry": 0.96, "isotope": "17O", "quadrupole_coupling_size_MHz": 6.66, "highest_NQR_line_MHz": 1.77}, "N1": {"Vzz_1e21_V_per_m2": -8.55, "asymmetry": 0.59, "Vzz_axis": "at 40° to its shortest bond (to C)", "isotope": "14N", "quadrupole_coupling_size_MHz": 4.23, "highest_NQR_line_MHz": 3.79}, "N2": {"Vzz_1e21_V_per_m2": -8.49, "asymmetry": 0.6, "Vzz_axis": "at 40° to its shortest bond (to C)", "isotope": "14N", "quadrupole_coupling_size_MHz": 4.2, "highest_NQR_line_MHz": 3.78}, "N3": {"Vzz_1e21_V_per_m2": -4.78, "asymmetry": 0.27, "Vzz_axis": "at 89° to its shortest bond (to C)", "isotope": "14N", "quadrupole_coupling_size_MHz": 2.36, "highest_NQR_line_MHz": 1.93}, "N4": {"Vzz_1e21_V_per_m2": -7.94, "asymmetry": 0.57, "Vzz_axis": "at 40° to its shortest bond (to C)", "isotope": "14N", "quadrupole_coupling_size_MHz": 3.93, "highest_NQR_line_MHz": 3.51}, "N5": {"Vzz_1e21_V_per_m2": -7.92, "asymmetry": 0.7, "Vzz_axis": "at 53° to its shortest bond (to N)", "isotope": "14N", "quadrupole_coupling_size_MHz": 3.91, "highest_NQR_line_MHz": 3.62}, "N6": {"Vzz_1e21_V_per_m2": -7.92, "asymmetry": 0.58, "Vzz_axis": "at 40° to its shortest bond (to C)", "isotope": "14N", "quadrupole_coupling_size_MHz": 3.91, "highest_NQR_line_MHz": 3.5}, "N7": {"Vzz_1e21_V_per_m2": -7.95, "asymmetry": 0.7, "Vzz_axis": "at 53° to its shortest bond (to N)", "isotope": "14N", "quadrupole_coupling_size_MHz": 3.93, "highest_NQR_line_MHz": 3.63}, "H1": {"Vzz_1e21_V_per_m2": 2.62, "asymmetry": 0.1, "isotope": "2H", "quadrupole_coupling_size_MHz": 0.181, "highest_NQR_line_MHz": 0.14}, "H2": {"Vzz_1e21_V_per_m2": 2.63, "asymmetry": 0.1, "isotope": "2H", "quadrupole_coupling_size_MHz": 0.182, "highest_NQR_line_MHz": 0.141}, "H3": {"Vzz_1e21_V_per_m2": 2.81, "asymmetry": 0.12, "isotope": "2H", "quadrupole_coupling_size_MHz": 0.194, "highest_NQR_line_MHz": 0.151}, "H4": {"Vzz_1e21_V_per_m2": 2.83, "asymmetry": 0.12, "isotope": "2H", "quadrupole_coupling_size_MHz": 0.196, "highest_NQR_line_MHz": 0.153}}}, "structure": {"cell": {"a": 3.385, "b": 9.813, "c": 10.438, "alpha": 115.7, "beta": 89.79, "gamma": 99.26}, "sites": [["Li", "2i", 0.0112, 0.3208, 0.0007], ["C", "2i", 0.0815, 0.7614, 0.3146], ["C", "2i", 0.2056, 0.5496, 0.3126], ["C", "2i", 0.2854, 0.7755, 0.5478], ["O", "2i", 0.4545, 0.2152, 0.0009], ["N", "2i", 0.0266, 0.6554, 0.1828], ["N", "2i", 0.1058, 0.5213, 0.1815], ["N", "2i", 0.1945, 0.6998, 0.4006], ["N", "2i", 0.2611, 0.9222, 0.6256], ["N", "2i", 0.37, 0.9456, 0.7574], ["N", "2i", 0.4025, 0.707, 0.6227], ["N", "2i", 0.4531, 0.8191, 0.7557], ["H", "2i", 0.0414, 0.8796, 0.3529], ["H", "2i", 0.29, 0.4699, 0.3493], ["H", "2i", 0.4156, 0.114, 0.9153], ["H", "2i", 0.4645, 0.1954, 0.0865]], "relaxed_in": "r²SCAN+rVV10", "starting_structure": "a measured one from the Crystallography Open Database"}, "ground_state": {"method": "r²SCAN+rVV10", "program": "dft", "energy_above_hull_meV_per_atom": 234, "magnetic_order": "none"}, "notes_on_the_results": {"notes": ["By Löwdin's projections, N1's p orbital along the axis of Vzz holds 1.55 electrons, and the two across it 1.13 each on average; N2's p orbital along the axis of Vzz holds 1.55 electrons, and the two across it 1.13 each on average; N7's p orbital along the axis of Vzz holds 1.45 electrons, and the two across it 1.09 each on average. These counts move charge from anions to cations, so they compare only between sites with like neighbours, and to about 0.03 electron. In our tests such counts followed large changes of a gradient, but not always those of about 10%.", "Where the asymmetry is near 1, Vzz's sign and axis say little."]}, "run_times": {"this_property": ["r²SCAN+rVV10 single point with electric field gradients (32 atoms, 144 k-points): 16 s on 16 vCPUs (AMD EPYC).", "r²SCAN+rVV10 single point (32 atoms, 144 k-points): 20 s on 16 vCPUs (AMD EPYC).", "Together these used 9.6 vCPU-minutes."]}}